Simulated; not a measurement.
{"material": "amorphous Y₂O₃", "defect": "Ge in place of Y", "method": "These results are calculated by density functional theory, in the hybrid HSE06 unless a key names another functional. The film is modelled by 6 periodic cells, with no surface, which were chosen from 12 for a low energy and a wide gap. First the learned potential PET-MAD-S 1.6 quenched them from the melt at about 600 K/ps, with springs to keep hot anions from pairing. r²SCAN then aged each by keeping whichever of over 100 local disturbances lowered it, and r²SCAN+rVV10 relaxed it to zero stress. Plain r²SCAN then relaxed its atoms once more. Each site is a random Y atom of a cell. The film only relaxes about the defect, and isn't melted or annealed with it, so an impurity that was there during growth may be bonded otherwise. Our plane-wave PAW DFT code relaxed each charge at fixed volume and spin, first in r²SCAN (500 eV) from distorted starts and from the neighbouring charges' structures, and then in HSE06 (450 eV) from the best of those, at the k-point (¼, ¼, ¼), with Γ too for the band edges. Spin–orbit coupling and zero-point motion are left out. Charged cells have Kumagai and Oba's correction, and vertical levels that of Gake et al., both in our own code, with the film's dielectric constants from perturbation theory in r²SCAN, at Γ in one to three of its cells.", "known_error": "In our tests, mostly on vacancies, H and main-group guests in oxides and nitrides, a site's thermodynamic level in HSE06 moved by 0.05 eV in VASP at the same structures (root mean square), by 0.2 in a cell four times as large, and by 0.2 with 60% more starts, which moved a mean of six sites by 0.1. Most hardly moved, and a few by 1 eV or more. Those starts moved HSE06's vertical levels by 0.4 eV, and formation energies in both HSE06 and r²SCAN by 0.2, apart from two sites in Si₃N₄. Where we compared them, HSE06's gaps of such cells lay from about 1.5 eV under measured ones (SiO₂ and AlN) to about 1 over (Nb₂O₅), so whether a level near an edge is in a real film's gap isn't settled.", "check_against_measurements": "In HSE06, eleven vertical levels in amorphous oxides were 0.9 eV from measured absorption, photoemission and detrapping energies (root mean square), which misses our bar of 0.6, though an absorption also has the attraction that these leave out. The error in a change was 1.2 eV, against 2.1 for predicting none. HSE06's thermodynamic levels in two silicate glasses failed against redox potentials in melts: under 80% of pairs were in order, and changes were worse than predicting none. A melt compensates each charge and these cells don't, and the errors follow the defect's charge, by about 1 eV for each unit.", "definitions": "A level is the Fermi level at which two relaxed charges are equal in energy, whatever barrier lies between them. A vertical level keeps the atoms of its first charge, and has no attraction between electron and hole. Each method's edges are its own highest filled and lowest empty levels of the same cell with nothing added. They can be tail states, and they and the film's own traps can lie on the miscoordinated atoms that a fast quench leaves. U is the level at which a charge gains an electron less that at which it loses one. It is given only at sites where every carrier is on or beside the defect, and the spin on the Ge changes in both steps with no bond between anions made or broken, so its mean needn't be the difference of the mean levels. A carrier counts as spread if under about half of it lies in a sphere of 15 atoms' volume. So small a cell can't hold a shallow, hydrogen-like state. A state with no unpaired electron is spin-restricted. Each method has its own state of each charge, which is the lowest that it found, except that one with a spread carrier has to be 0.7 eV lower to count, and one with a carrier trapped elsewhere 0.5 eV. Charges that weren't tried can be lower, as the film itself can trap further carriers. A bond is any contact within 0.45 Å of the covalent radii's sum that no third atom bridges at over 80°. Formation energies have the Fermi level at the method's own valence edge, and exchange atoms with Ge and hcp Y. They leave out what the glass itself gained, where undoing the defect shows a gain. If the Ge held all the change, its formal valence would be the charge plus 3. An atom's spin or share is that in its Voronoi cell.", "charges_tried": ["+1", "0", "−1"], "site": "6 of 6", "place_angstrom": [6.44, 10.56, 4.01], "bonds_of_the_Y_that_was_there_in_r2scan": "O at 2.18, O at 2.23, O at 2.26, O at 2.31, O at 2.32, O at 2.36 Å", "the_host_cells_atoms_by_number_of_bonds_in_r2scan": {"O": {"3": 6, "4": 49, "5": 8}, "Y": {"5": 8, "6": 24, "7": 10}}, "structure_before_relaxing_made_from_the_r2scan_host": {"lattice_angstrom": [[11.605, -0.215, 0.183], [-0.215, 11.305, 0.391], [0.176, 0.379, 11.772]], "positions_angstrom": {"O1": [-0.41, 0.93, 12.12], "O2": [6.47, 3.55, 2.12], "O3": [4.42, 1.13, 8.62], "O4": [11.68, 0.71, 3.46], "O5": [8.88, 2.9, -0.3], "O6": [1.23, 11.81, 10.19], "O7": [3.0, 3.74, 3.3], "O8": [2.15, 9.4, 5.01], "O9": [9.16, 2.16, 5.66], "O10": [8.47, 10.74, 4.76], "O11": [7.64, 7.24, 1.96], "O12": [4.98, 7.55, 0.39], "O13": [8.04, 4.28, 8.83], "O14": [4.86, 3.92, 7.53], "O15": [8.66, 6.51, 5.47], "O16": [3.49, 5.86, 12.77], "O17": [0.85, 2.41, 6.83], "O18": [4.83, 4.09, 11.11], "O19": [11.3, 9.47, 8.98], "O20": [5.01, 6.1, 3.46], "O21": [5.11, 1.3, 1.24], "O22": [7.23, 9.46, 10.69], "O23": [4.6, -0.33, 10.94], "O24": [2.34, 4.78, 6.67], "O25": [6.36, 1.34, 4.34], "O26": [8.98, 1.95, 2.37], "O27": [11.36, -3.45, 5.2], "O28": [9.47, 0.13, 8.79], "O29": [1.27, 5.85, 9.19], "O30": [10.18, 9.02, 3.08], "O31": [7.47, 10.83, 1.96], "O32": [4.38, 6.94, 6.11], "O33": [2.37, 1.24, 0.44], "O34": [9.74, 6.92, 9.36], "O35": [5.02, 9.41, 8.68], "O36": [10.98, -0.19, 6.25], "O37": [11.0, 2.53, 9.35], "O38": [3.23, 0.76, 3.18], "O39": [2.44, 7.26, 3.02], "O40": [6.64, 6.77, 8.23], "O41": [6.85, 1.7, 10.5], "O42": [1.17, 6.44, 0.11], "O43": [11.4, 6.46, 3.01], "O44": [8.24, 9.14, 7.31], "O45": [4.02, 2.17, 5.59], "O46": [4.13, 6.34, 9.62], "O47": [10.5, 8.8, 11.59], "O48": [11.62, 3.65, 3.72], "O49": [10.12, 5.8, 12.34], "O50": [1.66, 9.56, 1.69], "O51": [8.98, 4.79, 3.36], "O52": [2.45, 3.23, 9.67], "O53": [2.2, -0.04, 7.03], "O54": [4.93, 9.97, 5.59], "O55": [4.92, 9.47, 2.63], "O56": [7.24, 1.13, 7.72], "O57": [1.97, 8.42, 8.15], "O58": [10.48, 4.89, 6.88], "O59": [6.31, 4.12, 5.04], "O60": [6.84, 8.33, 4.67], "O61": [0.95, 3.95, 12.55], "O62": [1.82, 8.77, -0.97], "O63": [6.85, 6.02, 11.0], "Y64": [6.01, 2.39, 6.48], "Y65": [12.11, 10.28, 11.99], "Y66": [0.63, 9.45, 6.77], "Y67": [9.24, 9.2, 9.6], "Y68": [9.89, -0.1, 2.38], "Y69": [11.25, 1.9, 5.21], "Y70": [2.97, 6.59, 7.81], "Y71": [7.95, 2.93, 3.99], "Y72": [4.27, 2.02, 10.8], "Y73": [4.12, 8.07, 4.18], "Y74": [10.21, 3.65, 1.7], "Y75": [6.04, 11.23, 9.72], "Y76": [6.54, 8.94, 1.12], "Y77": [1.57, 5.32, 2.31], "Y78": [12.02, 4.1, 8.07], "Y79": [7.13, 6.16, 3.88], "Y80": [2.92, 10.37, 9.27], "Y81": [4.12, 4.8, 5.22], "Y82": [8.73, 6.05, 7.61], "Y83": [3.48, 10.9, 1.71], "Y84": [4.79, 2.4, 3.14], "Y85": [0.05, 0.7, 8.11], "Y86": [0.46, 7.74, 9.99], "Y87": [3.21, 11.25, 5.59], "Y88": [0.73, 8.62, 3.51], "Y89": [3.0, 2.51, 7.56], "Y90": [2.8, 7.74, 0.74], "Y91": [7.24, 1.73, 0.84], "Y92": [8.85, 5.36, 10.76], "Y93": [1.61, 2.08, 2.36], "Y94": [0.57, 1.98, -0.86], "Y95": [9.12, 8.68, 5.16], "Y96": [5.59, 5.66, 12.82], "Y97": [9.82, 7.26, 1.63], "Y98": [5.84, 4.81, 9.26], "Y99": [2.65, 5.15, 10.88], "Y100": [10.55, 5.49, 4.78], "Y101": [6.04, 8.44, 6.84], "Y102": [8.75, 2.23, 9.43], "Y103": [8.59, 11.41, 6.92], "Y104": [5.78, 7.83, 10.08], "Ge105": [6.44, 10.56, 4.01]}}, "gap_in_hse06_ev": 5.1, "gap_in_r2scan_ev": 4.08, "levels": [{"charges": "+1/0", "above_valence_edge_in_hse06_ev": 3.53, "below_conduction_edge_in_hse06_ev": 1.58, "above_valence_edge_in_r2scan_ev": 2.64}, {"charges": "0/−1", "above_valence_edge_in_hse06_ev": 2.31, "below_conduction_edge_in_hse06_ev": 2.8, "above_valence_edge_in_r2scan_ev": 1.54}, {"charges": "+1/−1", "above_valence_edge_in_hse06_ev": 2.92, "below_conduction_edge_in_hse06_ev": 2.19, "above_valence_edge_in_r2scan_ev": 2.09}], "vertical_levels": [{"from_charge": "0", "to_charge": "+1", "above_valence_edge_in_hse06_ev": 0.83, "below_conduction_edge_in_hse06_ev": 4.28}, {"from_charge": "0", "to_charge": "−1", "above_valence_edge_in_hse06_ev": 3.73, "below_conduction_edge_in_hse06_ev": 1.37}, {"from_charge": "−1", "to_charge": "0", "above_valence_edge_in_hse06_ev": 1.06, "below_conduction_edge_in_hse06_ev": 4.05}], "u_by_charge_in_hse06_ev": {"0": -1.22}, "states_in_hse06": [{"charge": "+1", "unpaired_electrons": 0, "lowest_of_the_charges_tried_at_fermi_levels": "below 2.92 eV", "formation_energy_in_r2scan_ev": 4.13, "correction_included_in_hse06_ev": 0.01, "bonds_of_the_added_Ge": "O at 1.80, O at 1.82, O at 1.91, O at 1.92, O at 1.98 Å", "unpaired_electrons_tried_in_either_method": [0], "starts": {"HSE06": 1, "r²SCAN": 7}, "largest_force_ev_per_angstrom": 0.014, "relaxed_positions_of_atoms_that_moved_over_0.15_angstrom": {"O8": [2.3, 9.38, 5.02], "O9": [9.1, 2.02, 5.6], "O10": [8.11, 10.58, 4.74], "O11": [7.81, 7.3, 2.05], "O12": [5.0, 7.65, 0.54], "O21": [5.0, 1.43, 1.13], "O25": [6.38, 1.11, 3.82], "O31": [7.38, 10.81, 2.23], "O51": [9.01, 4.64, 3.44], "O54": [5.36, 10.19, 5.47], "O55": [5.17, 9.74, 2.89], "O59": [6.25, 3.91, 4.97], "O60": [6.75, 8.04, 4.72], "Y64": [6.0, 2.43, 6.63], "Y73": [4.31, 7.98, 4.13], "Y76": [6.66, 8.91, 1.23], "Y87": [3.38, 11.21, 5.54], "Y97": [9.98, 7.29, 1.6]}}, {"charge": "0", "unpaired_electrons": 1, "carriers": "on or beside the defect", "formation_energy_in_r2scan_ev": 6.77, "bonds_of_the_added_Ge": "O at 1.80, O at 1.84, O at 1.85 Å", "atoms_with_most_spin": [{"atom": "Ge105", "spin": 0.48}, {"atom": "O31", "spin": 0.11, "from_the_added_atom_angstrom": 2.8, "bonds": "Y at 2.22, Y at 2.26, Y at 2.29 Å"}, {"atom": "O54", "spin": 0.1, "from_the_added_atom_angstrom": 1.9, "bonds": "Ge at 1.85, Y at 2.23, Y at 2.36, Y at 2.80 Å"}], "unpaired_electrons_tried_in_either_method": [1], "starts": {"HSE06": 1, "r²SCAN": 14}, "largest_force_ev_per_angstrom": 0.03, "relaxed_positions_of_atoms_that_moved_over_0.15_angstrom": {"O10": [8.16, 10.69, 4.8], "O31": [7.55, 10.87, 1.74], "O54": [5.19, 10.17, 5.58], "O55": [4.65, 9.23, 2.4], "O59": [6.25, 3.97, 5.01], "O60": [6.72, 8.16, 4.72], "Ge105": [6.42, 10.73, 4.32]}}, {"charge": "−1", "unpaired_electrons": 0, "carriers": "on or beside the defect", "lowest_of_the_charges_tried_at_fermi_levels": "above 2.92 eV", "formation_energy_in_r2scan_ev": 8.31, "correction_included_in_hse06_ev": 0.17, "bonds_of_the_added_Ge": "O at 1.89, O at 1.93, O at 1.96, Y at 3.47 Å", "unpaired_electrons_tried_in_either_method": [0, 2], "starts": {"HSE06": 1, "r²SCAN": 19}, "largest_force_ev_per_angstrom": 0.022, "relaxed_positions_of_atoms_that_moved_over_0.15_angstrom": {"O10": [8.14, 10.69, 4.79], "O12": [5.08, 7.44, 0.33], "O31": [7.7, 10.87, 1.45], "O54": [5.16, 10.16, 5.66], "O55": [4.51, 9.09, 2.26], "O60": [6.68, 8.08, 4.75], "Y68": [9.81, -0.11, 2.23], "Y90": [2.95, 7.79, 0.84], "Ge105": [6.34, 10.78, 4.22]}}]}